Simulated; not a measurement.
{"formula": "La5Gd3O12", "space_group": "P1", "property": "surface energy and band edges", "of": {"face": "(0 1 0)", "terminations": ["LaO2, with La2O2 at 0.15 Å beneath it as cut", "GdO2, with La2O at 0.22 Å beneath it as cut"]}, "method": {"name": "r²SCAN on a slab, with HSE06 for the band edges that are marked so", "program": "dft", "known_error": "Magnets with a gap are untested, and on ten faces of other crystals ionisation energies were on average 0.8 eV too low in r²SCAN and 0.4 eV off in HSE06, and up to 1.7 and 1.1 too low."}, "notes": ["The slab was started in the crystal's magnetic order, and no other was tried at the face.", "The band edges are the crystal's own, and leave out the face's states in the gap, which either side may hold.", "The moments are sizes, for each element's outermost atoms, however deep those lie. Each is within a sphere whose radius is about 0.4 of its atom's shortest bond, so a change in that bond at the face changes the value by that alone.", "The cut breaks 10.2 La–O (2.39 to 2.56 Å) and 3.4 Gd–O (2.28 to 2.43 Å) bonds per nm², for the two new faces together.", "The slab's two sides differ, so its energy and stress are their means, and any pair of numbers is in the order of the terminations.", "The slab's atoms weren't shaken in DFT, so any distortion that orders the orbitals at the face may have been missed. In our tests with a U on six faces whose ions have a choice of orbitals, shaking lowered two surface energies, by 12 and 23%.", "The slab is bare and stoichiometric. A learned potential (PET-OMat, with Tb for Gd) chose its cut and starting positions, from which r²SCAN relaxed it, with its middle held. A reconstruction may have been missed.", "The remaining notes are on the crystal's structure and ground state.", "The gap in r²SCAN is typically 20 to 30% too narrow, by our tests.", "r²SCAN can choose the wrong magnetic order, or give one to a crystal that really has none."], "caution": "Some of these results are doubtful; see the notes after them.", "structure": {"cell": {"a": 9.636, "b": 9.663, "c": 9.665, "alpha": 109.42, "beta": 109.34, "gamma": 109.43}, "sites": [["La", "1a", 0, 0, 0], ["La", "1a", 0.0011, 0.5035, 0.5103], ["La", "1a", 0.2249, 0.7523, 0.9771], ["La", "1a", 0.2512, 0.47, 0.2298], ["La", "1a", 0.4983, 0.4943, 0.0012], ["La", "1a", 0.5083, 0.0131, 0.5176], ["La", "1a", 0.7235, 0.7509, 0.4815], ["La", "1a", 0.7535, 0.0331, 0.2878], ["La", "1a", 0.7743, 0.25, 0.0316], ["La", "1a", 0.9771, 0.7293, 0.2574], ["Gd", "1a", 0.0337, 0.2824, 0.7562], ["Gd", "1a", 0.253, 0.9751, 0.7284], ["Gd", "1a", 0.2839, 0.2553, 0.5397], ["Gd", "1a", 0.4691, 0.221, 0.2594], ["Gd", "1a", 0.5277, 0.7785, 0.7553], ["Gd", "1a", 0.7481, 0.531, 0.7828], ["O", "1a", 0.0074, 0.7678, 0.036], ["O", "1a", 0.0354, 0.5123, 0.275], ["O", "1a", 0.038, 0.2647, 0.5016], ["O", "1a", 0.2299, 0.2359, 0.2793], ["O", "1a", 0.2362, 0.9858, 0.4755], ["O", "1a", 0.2543, 0.0233, 0.9809], ["O", "1a", 0.2531, 0.2258, 0.7697], ["O", "1a", 0.2676, 0.5336, 0.0121], ["O", "1a", 0.2748, 0.7352, 0.7477], ["O", "1a", 0.4633, 0.7354, 0.4875], ["O", "1a", 0.4729, 0.9697, 0.2443], ["O", "1a", 0.4844, 0.5283, 0.7579], ["O", "1a", 0.5117, 0.4659, 0.2493], ["O", "1a", 0.5194, 0.0343, 0.7762], ["O", "1a", 0.5408, 0.2814, 0.5357], ["O", "1a", 0.7252, 0.2722, 0.267], ["O", "1a", 0.7308, 0.4627, 0.9826], ["O", "1a", 0.7402, 0.767, 0.2363], ["O", "1a", 0.75, 0.9827, 0.0246], ["O", "1a", 0.7629, 0.7518, 0.7376], ["O", "1a", 0.78, 0.0372, 0.5543], ["O", "1a", 0.9544, 0.4812, 0.7371], ["O", "1a", 0.9855, 0.7556, 0.5299], ["O", "1a", 0.9888, 0.2316, 0.9602]], "relaxed_in": "r²SCAN", "starting_structure": "a guess, made by putting other elements into another crystal's structure, and relaxing or resizing it with learned potentials", "slab": {"atoms": 120, "thickness_A": 23.7, "surface_cell": {"a": 9.64, "b": 9.67, "gamma": 70.7}}}, "values": {"mean_surface_energy_J_per_m2": 0.99, "ionisation_energy_eV": [4.5, 4.37], "electron_affinity_eV": [0.53, 0.4], "ionisation_energy_hse06_eV": [5.2, 5.06], "electron_affinity_hse06_eV": [0.12, -0.03], "filled_surface_states_above_valence_top_eV": 0.25, "empty_surface_states_below_conduction_bottom_eV": 0.65, "mean_tensile_surface_stress_averaged_over_directions_N_per_m": 0.4, "outer_atoms_move_out_from_slab_middle_A": [{"La": -0.09, "O": -0.13}, {"O": -0.1, "Gd": -0.27}], "moment_within_spheres_of_topmost_atoms_μB": [{"Gd": 6.83}, {"Gd": 6.76}], "their_moment_within_spheres_in_the_crystal_μB": [{"Gd": 6.86}, {"Gd": 6.85}]}, "ground_state": {"method": "r²SCAN", "program": "dft", "energy_above_hull_meV_per_atom": 14, "magnetic_order": "ferrimagnetic", "kind_of_order_is_decided_in_this_method": false}, "notes_on_the_results": {"notes": ["The lowest of the face's empty states lies only 1.05 eV under the lower of the two vacuum levels. If it's on that side, it may reach well outside the face.", "Another cut of this face gives 1.0 J/m², as the mean of its two sides.", "The remaining notes are on the crystal's structure and ground state.", "The magnetic order is undecided, since the lowest states are too close to rank with confidence.", "The gap depends on the order: in r²SCAN and on the same k-points, another state, with opposed spins and no net moment, has a gap that is 0.06 eV wider."]}, "run_times": {"this_property": ["The learned potential PET-OMat, first guess at the structure, which DFT may not use (40 atoms): 11 s on 4 vCPUs (AMD EPYC).", "The learned potential PET-OMat, screening and relaxations of candidate slabs, 5 runs: from 65 s (at most 96 atoms, 1 face) to 6.7 min (at most 200 atoms, 7 faces) on 16 vCPUs, summing to 15 min.", "r²SCAN single point, 29 runs (spin-polarised): from 64 s (40 atoms, 36 k-points) to 13 min (240 atoms, 4 k-points, cell with vacuum) on 16 vCPUs, summing to 1.8 h.", "r²SCAN relaxation in a fixed cell, 12 runs (4 k-points, spin-polarised, cell with vacuum): from 1.7 min (80 atoms, 5 steps) to 5.4 min (120 atoms, 6 steps) on 16 vCPUs, summing to 40 min.", "r²SCAN single point with band energies, 8 runs (spin-polarised): from 23 s (40 atoms, 8 k-points, bands at 1 k-point) to 12 min (120 atoms, 9 k-points, bands at 14 k-points, cell with vacuum) on 16 vCPUs (AMD EPYC), summing to 67 min.", "HSE06 single point with band energies (40 atoms, 8 k-points, bands at 3 k-points, spin-polarised): 97 s on 32 vCPUs (AMD EPYC).", "HSE06 single point, 6 runs (80 atoms, 4 k-points, spin-polarised, cell with vacuum): 6.3 to 9.6 min each on 16 vCPUs, summing to 48 min.", "Together these used 75 vCPU-hours.", "These runs were for 7 cuts of its faces together."]}}